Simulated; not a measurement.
{"formula": "InCl", "space_group": "P2_13", "property": "relaxed structure and ground state", "method": {"name": "B3LYP", "program": "dft", "in_general": "The crystal is relaxed with density functional theory in a plane-wave PAW code, using B3LYP, a hybrid functional that was fitted to molecules, with a fifth of exact exchange, with spin. DFT starts from a learned potential's guess (PET-MAD or PET-OMat) where that lies near the starting structure, and from the starting structure too where the guess goes far. A few collinear magnetic orders are tried wherever a moment survives, and the relaxation keeps the starting symmetry unless such an order lowers it. All this is at 0 K, for perfectly ordered crystals, without zero-point energy, spin–orbit coupling, a Hubbard U or long-range dispersion forces. Here r²SCAN relaxes each crystal first and searches its magnetic orders. B3LYP then relaxes it again on a coarser k-mesh, and its energy is corrected to the usual mesh by the change that r²SCAN shows between the two. In HSE06, where we tested it, that leaves an error of about 2 meV per atom in an insulator, and up to 20 in a metal. Where both functionals give a crystal no moments and a gap of over 0.15 eV, and r²SCAN shows that the coarser mesh displaces its structure, that is corrected in the same way."}, "values": {"volume_Å3_per_atom": 36.7, "density_g_per_cm3": 3.4, "formation_energy_eV_per_atom": -1.061, "band_gap_eV": 3.68, "least_direct_gap_eV": 3.68, "magnetic_order": "none"}, "structure": {"cell": {"a": 13.293}, "sites": [["In", "4a", 0.0179, 0.0179, 0.0179], ["In", "4a", 0.4815, 0.4815, 0.4815], ["In", "12b", 0.0136, 0.7571, 0.771], ["In", "12b", 0.0041, 0.7667, 0.2672], ["Cl", "4a", 0.2126, 0.2126, 0.2126], ["Cl", "4a", 0.7956, 0.7956, 0.7956], ["Cl", "12b", -0.0164, 0.3, 0.9511], ["Cl", "12b", 0.0259, 0.3018, 0.4504]], "relaxed_in": "B3LYP", "starting_structure": "a measured one from the Crystallography Open Database", "before_relaxation": {"space_group": "P2_13", "cell": {"a": 12.368}, "sites": [["In", "4a", 0.032, 0.032, 0.032], ["In", "4a", 0.469, 0.469, 0.469], ["In", "12b", 0.028, 0.752, 0.778], ["In", "12b", 0.0292, 0.7487, 0.2788], ["Cl", "4a", 0.2029, 0.2029, 0.2029], ["Cl", "4a", 0.7983, 0.7983, 0.7983], ["Cl", "12b", 0.004, 0.304, 0.9472], ["Cl", "12b", 0.0097, 0.3025, 0.45]]}}, "measured": ["Measured at an unlisted temperature: a = 12.368 Å (Acta Crystallographica 20, 905, 1966; COD 2310999). The relaxed volume is 24.2% larger. In the measured cell, the relaxed fractional coordinates put the farthest atom 0.41 Å from its measured place."], "notes_on_the_results": {"notes": ["Relaxed InCl: space group P2_13, 64 atoms in the primitive cell, 36.70 Å³ per atom, 3.40 g/cm³", "Neighbours: In1, In2, In3 and In4 have 3 Cl at 2.95 to 3.01 Å [InCl₃ trigonal pyramid]. Cl1, Cl2 and Cl4 have 3 In at 2.95 to 2.98 Å. Cl3 has 3 In (1 at 2.97, 1 at 3.00 and 1 at 3.01 Å).", "Formation energy: −1.061 eV per atom, from tetragonal In (space group I4/mmm) and Cl₂ molecules.", "Magnetism: no moments.", "r²SCAN had relaxed the crystal to 29.49 Å³ per atom.", "Band gap (B3LYP): 3.68 eV, direct, at Γ. On this structure r²SCAN's gap is 2.76 eV, and direct."]}, "run_times": {"this_calculation": ["The learned potential PET-MAD, first guess at the structure, which DFT may not use (64 atoms): 14 s on 4 vCPUs (AMD EPYC).", "r²SCAN single point, 2 runs (64 atoms): 21 s (3×3×3 k-mesh) and 38 s (2×2×2 k-mesh, spin-polarised) on 16 vCPUs (AMD EPYC).", "r²SCAN single point (64 atoms, 4 k-points): 48 s on 4 vCPUs (Intel Xeon).", "r²SCAN relaxation, 2 runs (64 atoms): 27 s (3×3×3 k-mesh, 2 steps) and 1.7 min (2×2×2 k-mesh, 9 steps) on 16 vCPUs (AMD EPYC).", "B3LYP relaxation, 2 runs (64 atoms, 4 k-points): 80 s (2 steps) and 1.9 min (7 steps) on 32 vCPUs (AMD EPYC).", "r²SCAN single point with band energies, 2 runs (64 atoms, 4 k-points): 16 s (bands at 6 k-points) and 21 s (bands at 2 k-points) on 16 vCPUs.", "B3LYP single point (64 atoms, 4 k-points): 37 s on 32 vCPUs (AMD EPYC).", "Together these used 3.1 vCPU-hours."]}}